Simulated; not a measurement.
{"material": "amorphous Si₆₄N₁₆H₁₅O₅ at 2.135 g/cm³", "family": "covalent amorphous films", "design": {"base": "Si", "second": "N", "second_percent": 16, "third": "O", "third_percent": 5, "fourth": "H", "fourth_percent": 15, "packing": 88}, "nominal_atomic_percent": {"H": 15.0, "N": 16.0, "O": 5.0, "Si": 64.0}, "method": "One cell of this glass, which learned potentials quenched from the melt and DFT then relaxed. One cell's values scatter about the glass's. Springs hindered gas molecules from forming while it was hot, and O from bonding to C or H. The density is an input. So fast a quench leaves far more dangling bonds than a real film has, and the composition may really crystallise or unmix. VASP then calculated the cells in r²SCAN+rVV10 at one k-point, without spin. A cell counts as relaxed if no force is over 0.15 eV/Å. A learned potential proposes how the ions follow a strain or a field, and directions in which it slides are pinned. That can leave one cell's modulus a fifth too high. The moduli are Voigt's averages, an upper bound. Neighbours are counted within 0.4 Å of the sum of their covalent radii but not across four-membered rings, and their means are over the atoms other than hydrogen. The mean bond length averages each kind of bond's median, and leaves out bonds to hydrogen. The formation energy is from the elements' crystals and molecules, whose runs had their own cutoff and k-meshes, with no correction. The electrons' responses are plain r²SCAN's. The spectrum is of independent electrons on a finer mesh, with the empty bands raised by HSE06's shift. The index is at 633 nm, from ε∞ in a finite field, with that spectrum's dispersion. A defect's absorption can pull a cell's index below √ε∞.", "check_against_measurements": {"summary": "Against measurements on deposited films, at their measured densities, this method's mean error, and its root-mean-square error in a change, were: Young's modulus 15% high and 31% (9 cases, and 4 with no value); index 31% high and 76% (10 cases, and 7 with no value); dielectric constant κ 4% low and 23% (13 cases, and 1 with no value). Over amorphous materials of all sorts, they were 1% high and 2% for 50 bond lengths, and 1% high and 13% for 53 coordination numbers. The index did no better than predicting no change. No formation energy or thermal conductivity was compared.", "properties": {"Young's modulus": {"bar": "missed, with an error in a change of 31%, against a bar of 22% and 143% for predicting no change", "least_change_taken_as_resolved": "37%"}, "dielectric constant κ": {"bar": "missed, with an error in a change of 23%, against a bar of 15% and 40% for predicting no change", "least_change_taken_as_resolved": "27%"}, "mean bond length": {"bar": "missed, with an error in a change of 2.7% among films, against a bar of 2% and 22% for predicting no change", "least_change_taken_as_resolved": "4%"}, "mean coordination number": {"bar": "missed, with an error in a change of 13% (15% among films), against a bar of 10% and 69% for predicting no change", "least_change_taken_as_resolved": "17%"}}, "failed": {"refractive index": "an error in a change of 76%, against a bar of 3.5% and 18% for predicting no change"}}, "atoms_in_the_cell": {"H": 16, "N": 18, "O": 6, "Si": 71}, "density_g_per_cm3": 2.135, "youngs_modulus_gpa": 89.26, "mean_coordination": 3.653, "mean_bond_length_angstrom": 2.11, "formation_energy_ev_per_atom": -0.299, "pressure_gpa": -1.247, "bulk_modulus_gpa": 53.128, "shear_modulus_gpa": 36.583, "hse06_gap_between_levels_at_gamma_ev": 0.304, "failures": ["It gave no response to a field. Its gap in r²SCAN is under 0.25 eV, which is too narrow for a finite field."], "structure_from_the_learned_potential": {"cubic_cell_side_angstrom": 12.241, "positions_angstrom": {"H": [[4.318, 7.502, 8.626], [4.96, 12.029, 8.097], [7.257, 6.57, 11.722], [0.869, 2.147, 5.97], [8.684, 10.493, 11.876], [3.494, 7.001, 6.552], [10.239, 4.702, 11.488], [5.057, 5.066, 8.319], [8.044, 0.691, 4.051], [4.726, 7.174, 0.555], [7.105, 4.751, 8.822], [10.538, 2.41, 7.766], [4.355, 9.768, 7.704], [7.969, 9.906, 7.723], [9.53, 4.729, 0.76], [2.07, 9.764, 1.342]], "N": [[1.3, 9.939, 3.92], [8.542, 3.926, 6.819], [2.172, 2.873, 8.088], [10.71, 2.124, 11.61], [4.31, 1.882, 0.172], [0.149, 12.076, 12.105], [5.761, 0.177, 10.866], [2.657, 3.33, 10.439], [1.258, 0.09, 7.513], [9.164, 3.381, 9.59], [5.038, 2.289, 8.945], [2.965, 11.751, 11.664], [0.44, 1.484, 9.813], [1.476, 1.891, 0.133], [4.156, 4.951, 8.77], [12.114, 4.086, 10.007], [2.197, 0.128, 2.124], [4.927, 11.753, 1.39]], "O": [[7.802, 6.113, 5.222], [6.933, 10.521, 2.954], [8.448, 10.78, 5.173], [5.779, 10.972, 5.246], [7.005, 8.656, 4.876], [10.98, 11.413, 4.545]], "Si": [[4.88, 6.365, 3.854], [0.88, 0.842, 3.143], [5.712, 4.09, 4.054], [1.184, 3.002, 9.535], [11.324, 9.496, 6.929], [4.76, 6.025, 1.555], [3.18, 7.39, 5.152], [0.203, 3.014, 3.0], [1.36, 6.019, 0.295], [4.492, 10.675, 8.878], [11.025, 10.175, 1.802], [7.736, 1.014, 1.001], [2.273, 3.95, 3.388], [2.591, 9.705, 5.139], [4.504, 0.193, 12.072], [7.014, 7.163, 4.2], [5.529, 1.318, 7.563], [2.482, 11.029, 10.12], [1.885, 1.625, 6.909], [3.42, 6.467, 9.201], [8.754, 4.96, 1.991], [1.162, 7.037, 8.845], [8.363, 1.802, 9.598], [8.436, 7.266, 2.278], [0.058, 5.797, 10.544], [4.221, 11.397, 4.793], [9.27, 3.546, 3.71], [11.421, 7.124, 7.309], [3.624, 3.336, 9.015], [11.331, 9.323, 10.538], [0.729, 7.083, 2.245], [9.487, 6.744, 8.539], [7.983, 0.902, 7.447], [1.097, 10.782, 6.678], [0.516, 11.343, 4.594], [1.509, 6.025, 4.271], [6.466, 10.945, 10.128], [6.599, 11.219, 1.496], [8.879, 1.347, 3.003], [5.994, 2.592, 0.291], [9.453, 0.853, 11.542], [7.038, 10.24, 4.546], [0.635, 12.173, 9.107], [2.888, 2.841, 12.073], [9.631, 2.529, 6.594], [1.747, 0.189, 0.465], [8.268, 7.585, 12.146], [7.359, 9.78, 11.98], [10.775, 10.775, 8.809], [3.896, 0.177, 2.666], [6.153, 1.863, 10.306], [10.026, 8.693, 3.239], [9.948, 10.103, 5.093], [0.978, 9.395, 2.289], [2.917, 4.627, 1.258], [8.543, 4.594, 8.462], [10.543, 3.56, 10.624], [11.655, 5.742, 5.363], [10.951, 6.601, 3.272], [3.91, 1.245, 5.848], [11.197, 3.409, 4.951], [0.047, 1.462, 11.506], [4.059, 2.419, 3.837], [10.863, 12.209, 2.908], [10.915, 11.131, 11.964], [1.411, 8.933, 10.275], [2.799, 7.357, 11.324], [10.231, 7.251, 10.682], [6.432, 4.417, 1.738], [7.82, 4.438, 5.297], [8.346, 11.1, 8.55]]}}, "structure_relaxed_by_dft": {"cubic_cell_side_angstrom": 12.241, "positions_angstrom": {"H": [[4.3, 7.486, 8.63], [4.938, 12.004, 8.115], [7.209, 6.546, 11.62], [0.876, 2.142, 5.951], [8.7, 10.447, 11.924], [3.634, 7.075, 6.588], [10.238, 4.722, 11.489], [5.048, 5.087, 8.351], [8.09, 0.701, 4.064], [4.902, 7.183, 0.613], [7.092, 4.735, 8.812], [10.552, 2.361, 7.764], [4.33, 9.71, 7.754], [8.002, 9.872, 7.755], [9.455, 4.71, 0.679], [2.084, 9.76, 1.356]], "N": [[1.291, 9.948, 3.932], [8.566, 3.951, 6.8], [2.174, 2.856, 8.1], [10.682, 2.136, 11.603], [4.284, 1.871, 0.205], [0.127, 12.09, 12.1], [5.735, 0.195, 10.85], [2.659, 3.315, 10.453], [1.267, 0.093, 7.532], [9.163, 3.39, 9.565], [5.04, 2.292, 8.96], [2.939, 11.76, 11.652], [0.415, 1.511, 9.822], [1.462, 1.901, 0.141], [4.141, 4.956, 8.793], [12.115, 4.109, 10.031], [2.183, 0.138, 2.123], [4.915, 11.739, 1.398]], "O": [[7.84, 6.117, 5.171], [6.964, 10.538, 2.938], [8.473, 10.761, 5.178], [5.799, 10.964, 5.217], [7.011, 8.642, 4.841], [10.978, 11.412, 4.533]], "Si": [[4.875, 6.363, 3.853], [0.857, 0.871, 3.12], [5.726, 4.103, 4.054], [1.178, 3.02, 9.545], [11.35, 9.49, 6.929], [4.772, 6.031, 1.562], [3.229, 7.381, 5.191], [0.167, 3.055, 2.887], [1.365, 6.057, 0.3], [4.478, 10.635, 8.913], [11.04, 10.134, 1.802], [7.731, 1.0, 0.995], [2.284, 3.891, 3.395], [2.585, 9.677, 5.138], [4.48, 0.186, 12.072], [7.015, 7.151, 4.158], [5.543, 1.335, 7.572], [2.445, 11.011, 10.124], [1.894, 1.623, 6.906], [3.392, 6.471, 9.224], [8.741, 4.974, 1.941], [1.142, 7.035, 8.876], [8.357, 1.806, 9.589], [8.355, 7.264, 2.201], [0.017, 5.818, 10.616], [4.224, 11.364, 4.828], [9.28, 3.573, 3.666], [11.427, 7.1, 7.337], [3.622, 3.336, 9.028], [11.288, 9.328, 10.51], [0.815, 7.038, 2.317], [9.405, 6.818, 8.493], [7.975, 0.922, 7.444], [1.118, 10.8, 6.671], [0.527, 11.374, 4.599], [1.586, 5.984, 4.323], [6.466, 10.963, 10.125], [6.588, 11.206, 1.484], [8.902, 1.353, 2.993], [5.96, 2.571, 0.324], [9.435, 0.855, 11.538], [7.064, 10.23, 4.531], [0.619, 12.195, 9.124], [2.875, 2.862, 12.101], [9.649, 2.538, 6.584], [1.727, 0.195, 0.464], [8.204, 7.565, 12.076], [7.345, 9.772, 11.955], [10.752, 10.785, 8.788], [3.879, 0.161, 2.678], [6.155, 1.879, 10.324], [9.957, 8.659, 3.191], [9.973, 10.078, 5.071], [1.01, 9.352, 2.31], [2.909, 4.651, 1.274], [8.542, 4.627, 8.443], [10.526, 3.577, 10.615], [11.738, 5.731, 5.419], [11.044, 6.642, 3.391], [3.923, 1.225, 5.862], [11.187, 3.428, 4.903], [0.026, 1.486, 11.518], [4.099, 2.418, 3.861], [10.872, 12.189, 2.875], [10.913, 11.105, 11.966], [1.372, 8.937, 10.273], [2.816, 7.433, 11.347], [10.212, 7.247, 10.657], [6.432, 4.402, 1.745], [7.834, 4.442, 5.277], [8.32, 11.121, 8.523]]}}, "run_times": ["melt and quenches on learned NEPs in LAMMPS, and an anneal on PET-MAD-S 1.6, 6 runs (109 to 114 atoms): 4,905 to 5,211 s each on 4 vCPUs (AMD EPYC).", "r²SCAN+rVV10 relaxation in VASP, 6 runs (109 to 114 atoms): 392 to 1,427 s each on 16 vCPUs (AMD EPYC, Intel Xeon).", "r²SCAN response to a field in VASP, with no result: 109 s on 16 vCPUs (AMD EPYC).", "r²SCAN+rVV10 elastic constants in VASP, 6 runs (109 to 114 atoms): 1,155 to 1,651 s each on 16 vCPUs (AMD EPYC).", "HSE06 levels in VASP, 4 runs (109 to 114 atoms): 143 to 200 s each on 16 vCPUs (AMD EPYC, Intel Xeon).", "r²SCAN optical spectrum in VASP, 4 runs (109 to 114 atoms): 626 to 834 s each on 16 vCPUs (AMD EPYC, Intel Xeon).", "r²SCAN response to a field in VASP, 3 runs (109 to 114 atoms): 1,521 to 2,798 s each on 16 vCPUs (AMD EPYC, Intel Xeon).", "r²SCAN+rVV10 force constants in VASP, 3 runs (109 to 114 atoms): 735 to 1,147 s each on 16 vCPUs (AMD EPYC, Intel Xeon)."]}